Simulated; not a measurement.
{"formula": "CaMg2Pd2Ge2", "space_group": "R-3m", "property": "plasma frequency and Fermi velocity", "method": {"name": "r²SCAN", "program": "The DFT code and BoltzTraP2 26.3.1", "known_error": "In our tests on 28 metals, its plasma frequencies missed the measured ones by 13% in the median and were mostly too high, most of all in the magnets Fe and FeSn, at 1.7 and 2.6 times the measured."}, "notes": ["BoltzTraP2 interpolated the bands from 1248 irreducible k-points. The sums over the Fermi surface are at 300 K, without spin–orbit coupling. The plasma frequency is Drude's, unscreened. All electrons are taken to have one mean free path λ, which isn't calculated. Correlations that make electrons heavier are left out."], "structure": {"cell": {"a": 4.326, "c": 25.115}, "sites": [["Ca", "3a", 0, 0, 0], ["Mg", "6c", 0, 0, 0.1359], ["Pd", "6c", 0, 0, 0.426], ["Ge", "6c", 0, 0, 0.2531]], "relaxed_in": "r²SCAN", "starting_structure": "a calculated one from the Alexandria database"}, "values": {"plasma_frequency_eV": 4.69, "rms_fermi_velocity_1e5_m_per_s": 4.08, "resistivity_times_mean_free_path_1e-16_ohm_m2": 14.5, "lowest_plasma_frequency_eV": 1.36, "highest_plasma_frequency_eV": 5.66, "resistivity_times_mean_free_path_along_best_axis_1e-16_ohm_m2": 10.4, "resistivity_times_mean_free_path_along_worst_axis_1e-16_ohm_m2": 63.1}, "ground_state": {"method": "r²SCAN", "program": "dft", "energy_above_hull_meV_per_atom": 75, "magnetic_order": "none"}, "notes_on_the_results": {"notes": ["The plasma frequency is 5.66 eV in the ab plane and 1.36 along c, with a root mean square of 4.69. On their own k-mesh, these sums have 0.98 states per eV and atom at the Fermi level.", "The resistivity times λ is 10.4 × 10⁻¹⁶ Ω m² in the ab plane and 63.1 along c, with a harmonic mean of 14.5."]}, "run_times": {"this_property": ["r²SCAN single point with band energies, 2 runs (7 atoms, 392 k-points): 12 s (bands at 66 k-points) and 17 s (bands at 169 k-points) on 4 vCPUs (AMD EPYC).", "r²SCAN single point with band energies, 6 runs (7 atoms, 392 k-points): from 9 s (bands at 438 k-points) to 13 s (bands at 320 k-points) on 16 vCPUs (AMD EPYC), summing to 64 s.", "BoltzTraP2, band interpolation and Boltzmann transport, 4 runs (7 atoms): from 7 s (5 bands, 66 irreducible k-points) to 17 s (5 bands, 1,248 irreducible k-points) on 4 vCPUs (AMD EPYC), summing to 40 s.", "Together these used 22 vCPU-minutes."]}}